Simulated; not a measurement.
{"formula": "SrGa2Si2O8", "space_group": "P2_1/c", "property": "point defect", "of": {"defect": "Si vacancy", "site": ["Si", "4e", 0.4463, 0.7008, 0.062]}, "method": {"name": "HSE06 supercell at one k-point, with the atoms held where r²SCAN left them after a search in PBEsol, and corrected for its size", "program": "VASP 6.6.1, with our DFT code for the band gap and the permittivities, and pydefect 0.10.1 for the correction"}, "notes": ["The remaining notes are on the crystal's structure and ground state.", "The gap in r²SCAN is typically 20 to 30% too narrow, by our tests."], "caution": "Some of these results are doubtful; see the notes after them.", "values": {"host_band_gap_eV": 5.97, "stable_charges": [2, 1, 0, -2, -3, -4], "further_charges_may_be_stable": true, "transition_levels": [{"charges": "+2/+1", "above_valence_band_eV": 0.93, "below_conduction_band_eV": 5.04}, {"charges": "+1/0", "above_valence_band_eV": 1.85, "below_conduction_band_eV": 4.12}, {"charges": "0/-2", "above_valence_band_eV": 3.21, "below_conduction_band_eV": 2.75}, {"charges": "-2/-3", "above_valence_band_eV": 4.22, "below_conduction_band_eV": 1.75}, {"charges": "-3/-4", "above_valence_band_eV": 4.29, "below_conduction_band_eV": 1.68}]}, "structure": {"cell": {"a": 8.406, "b": 9.512, "c": 9.01, "beta": 90.72}, "sites": [["Sr", "4e", 0.2484, 0.0865, 0.1113], ["Ga", "4e", 0.0731, 0.6902, 0.0534], ["Ga", "4e", 0.4305, 0.0747, 0.7282], ["Si", "4e", 0.0595, 0.0817, 0.7435], ["Si", "4e", 0.4463, 0.7008, 0.062], ["O", "4e", 0.0115, 0.0689, 0.3098], ["O", "4e", 0.0593, 0.6285, 0.6232], ["O", "4e", 0.0635, 0.1932, 0.6074], ["O", "4e", 0.2365, 0.0741, 0.8197], ["O", "4e", 0.2747, 0.6441, 0.0067], ["O", "4e", 0.4261, 0.1965, 0.5727], ["O", "4e", 0.4382, 0.6363, 0.6193], ["O", "4e", 0.4842, 0.0985, 0.3058]], "relaxed_in": "r²SCAN", "starting_structure": "a calculated one from the Materials Project"}, "ground_state": {"method": "r²SCAN", "program": "our DFT code", "energy_above_hull_meV_per_atom": 0, "magnetic_order": "none"}, "notes_on_the_results": {"notes": ["Charges from +2 to −4 were calculated, in a supercell of 104 atoms whose images lie 12.2 Å apart. There, at one mean-value k-point, away from Γ, VASP relaxed 60 defect structures with PBEsol, and then, with r²SCAN, the best at each charge that the defect held. A relaxation stops, often at its first step in the second functional, once it is predicted to gain under 4 meV more in the first or 8 meV in the second, and that gain is counted. One that runs out of steps may have up to 50 meV left. The size correction (after Kumagai and Oba) uses a static permittivity of 6.5 to 7.1 by axis. Of two sites it is on the one that is lowest at a charge of −4, by 0.57 eV in PBEsol. Its other charges were started only there, and on another site its levels may differ.", "VASP then ran HSE06 on seven of the defect's structures and on the perfect cell, with the atoms held. Those are the states that were stable in r²SCAN or might become so, and the hybrid hasn't tested any other charge. The valence-band top is the perfect cell's highest level, moved by r²SCAN's step from its k-point to the true top, and the gap of 6.0 eV is HSE06's by our DFT code.", "A hybrid can put a charge's structures and spins in another order than r²SCAN does, and tends to favour bonds between anions. So any other one that r²SCAN had relaxed was to be repeated too, if by r²SCAN's differences of energy it would come within 0.2 eV of being stable in HSE06, or within 0.8 eV where it has more such bonds than r²SCAN's choice. That added one run, at a charge of +2. For the charge of +2, a state with one more such bond lies 0.22 eV below the first one that HSE06 ran, and takes its place. r²SCAN had put it 0.09 eV above its own choice.", "As the Fermi level rises through the gap, the defect's charge goes from +2 to +1, then 0, then −2, then −3, then −4. (+2/+1) lies 0.93 eV above the valence-band top and 5.04 eV below the conduction-band bottom. (+1/0) lies 1.85 eV above the valence-band top and 4.12 eV below the conduction-band bottom. (0/−2) lies 3.21 eV above the valence-band top and 2.75 eV below the conduction-band bottom. It takes more than one electron at once, but there the charge −1 lies 0.09 eV higher, so near that a negative U isn't shown. (−2/−3) lies 4.22 eV above the valence-band top and 1.75 eV below the conduction-band bottom. (−3/−4) lies 4.29 eV above the valence-band top and 1.68 eV below the conduction-band bottom.", "At a charge of −4, one Ga atom nearby moves 2.2 Å towards the site, and then has 4 O at 1.81 to 1.97 Å. At a charge of −3, with one unpaired electron and 74% of the atoms' spin on one O, one Ga atom nearby moves 2.2 Å towards the site, and then has 4 O at 1.81 to 1.94 Å. At a charge of −2, one O atom nearby moves 1.0 Å, and then has 1 O at 1.47 Å, while 3 other O atoms move 0.7 to 0.8 Å. At a charge of 0, one O atom nearby moves 2.2 Å, into the empty site, and then has 2 O at 1.49 Å. At a charge of +1, with one unpaired electron and 69% of the atoms' spin on two O, one O atom nearby moves 2.5 Å, into the empty site, and then has 2 O at 1.38 to 1.41 Å. At a charge of +2, one O atom nearby moves 1.8 Å, into the empty site, and then has 3 O at 1.42 to 1.48 Å.", "At a charge of −1, HSE06 leaves a force of 2.2 eV/Å, net of any in the perfect cell, on an atom of a localised state that misses being stable by 0.09 eV, so that state might gain up to some tenths of an eV by relaxing.", "At a charge of 0 at least one starting structure didn't settle, or rearranged the whole cell, and is left out. At a charge of −2 or above, the vacancy's holes can bond the anions around it in many ways. So further starting structures brought those anions together, or moved one towards the empty site. The most promising new structures, if any, were also relaxed in r²SCAN, and count where it finds them clearly lower. A still lower one isn't ruled out.", "At a charge of +2 it has in effect become O on Si's site beside a vacancy of O. No barrier to that change was calculated, so a plain vacancy may persist, with other levels. Only the nearest neighbours are listed, so longer bonds may be left out.", "The charge −3 is stable by only 0.04 eV, which is within this method's error, so it may not be stable at all. In the study in r²SCAN, the last hole at a charge of +2 is bound hardly more deeply, if at all, than one that traps itself in the perfect crystal, which gains 0.92 eV with its self-interaction avoided. So it may belong or pass to the host, and that charge may not be stable. HSE06 often makes so wide a gap too narrow, by a few tenths of an eV or, in the widest, by over 2 eV, so levels may lie further from one edge or both than is given, and one just inside the true gap may be missed.", "The remaining notes are on the crystal's structure and ground state.", "Learned potentials relaxed some other structures of this formula and put them higher, and DFT didn't calculate them, so one may still be lower."], "on_the_method": {"known_error": "This sort of defect wasn't checked systematically, but donors' levels deeper than 0.1 eV were 0.3 eV from measured ones on average, and anion vacancies' 0.5 eV."}}, "run_times": {"this_property": ["Our DFT code, r²SCAN single point (52 atoms, 16 k-points): 17 s on 16 vCPUs (Intel Xeon).", "Our DFT code, HSE06 single point (52 atoms, 8 k-points): 2.5 min on 32 vCPUs (Intel Xeon).", "Our DFT code, r²SCAN single point with band energies (52 atoms, 36 k-points, bands at 4 k-points): 33 s on 16 vCPUs (Intel Xeon).", "Our DFT code, r²SCAN DFPT Γ-point phonons, permittivity and Born charges with their ground state (52 atoms, 16 k-points, further k-points of its own for the field's response): 5.0 min on 16 vCPUs (Intel Xeon).", "pydefect, finite-size charge corrections, 58 runs: 1 to 3 s each on 4 vCPUs, summing to 2.2 min.", "Its runs, timed or not, include those on the perfect crystal, and the semilocal search for the defect's structures."]}}